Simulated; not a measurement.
{"formula": "EuBe13", "space_group": "Fm-3c", "property": "orbital make-up of the electronic states", "method": {"name": "r²SCAN, with Löwdin's projections of the states", "program": "our DFT code", "known_error": "In our tests on 61 crystals, our DFT code and VASP agreed within 0.05 eV on a centre and 1 point on a share nine times in ten, but another choice of orbitals often changes a share by 10 to 60% of itself, and typically moves a centre by 0.1 eV, or by 0.3 for an early metal's d and 0.7 for a metal's p."}, "notes": ["Our DFT code projects the states on free atoms' orbitals, made orthogonal by Löwdin's method, and our own script averages over energy, so counts and shares are approximate.", "A shell's centre is the mean energy of the middle 80% of its filled states, over all its element's atoms, and its marks are the means around their 10% and 90% points. Its count includes its share of the bonds, so a formally empty shell has one too.", "Energies are from the Fermi level, and states are counted down to −12 eV, or −17 for Eu 5d. A shell may have gaps between its marks, so its centre is a mean and needn't be a level. Weight in a distant band can pull a mark far out, and the centre too.", "Densities of states are of both spins, and are converged to about 5%, except beside narrow peaks and in dips. Those at the Fermi level are averaged over about 0.1 eV, so beside a steep edge they take in its tail.", "The d shell of Eu is wide enough to take in part of the neighbours' states, so its weight in the filled states and at the Fermi level can be too high.", "These states are calculated without spin–orbit coupling, which would split Eu 4f.", "The remaining notes are on the crystal's structure and ground state.", "r²SCAN puts Eu's filled 4f levels too high, which narrows the gap of a compound of divalent Eu or closes it, and its volume can be 5% too small. It also binds trivalent Eu too weakly, by about 0.6 eV for each Eu atom beyond its usual error, in our test against measurement.", "r²SCAN can choose the wrong magnetic order in a metal."], "caution": "Some of these results are doubtful; see the notes after them.", "values": {"filled_shells": {"Eu 5d": {"electrons_per_atom": 1.9, "centre_eV": -2.78, "lower_mark_eV": -6.6, "upper_mark_eV": -0.6}, "Eu 4f": {"electrons_per_atom": 6.7, "centre_eV": -0.29, "lower_mark_eV": -0.5, "upper_mark_eV": -0.2}}, "states_at_the_fermi_level_per_eV_per_atom": 0.24, "mean_states_per_eV_per_atom_in_ranges_from_the_fermi_level": {"−1.5 to 0 eV": 0.49, "−0.3 to 0 eV": 0.98, "0 to 0.3 eV": 0.22, "0 to 1.5 eV": 0.16}, "shares_at_the_fermi_level_percent": {"Eu 4f": 41, "Eu 5d": 13, "the rest": 46}, "states_at_the_fermi_level_per_eV_per_atom_of_its_element": {"Eu 5d": 0.44, "Eu 4f": 1.37}}, "structure": {"cell": {"a": 10.291}, "sites": [["Eu", "8a", 0.25, 0.25, 0.25], ["Be", "8b", 0, 0, 0], ["Be", "96i", 0, 0.1125, 0.1761]], "relaxed_in": "r²SCAN", "starting_structure": "a calculated one from the Materials Project"}, "ground_state": {"method": "r²SCAN", "program": "our DFT code", "energy_above_hull_meV_per_atom": 0, "magnetic_order": "ferromagnetic"}, "notes_on_the_results": {"notes": ["Within 1.5 eV of the Fermi level the density of states, per eV and atom and averaged over about 0.1 eV, is highest (1.94) at −0.30 eV. It stays above half of that from −0.42 to −0.18 eV. Within 1.5 eV of the Fermi level it is lowest (0.12) at −0.65 eV.", "The rest of the states lies in shells that aren't named, such as most elements' outer s, or in no orbital, as between the atoms. At the Fermi level it is so large that the named shells are a poor description. Most metals' empty p shells aren't projected on, so their neighbours' counts and shares take in part of that weight."]}, "run_times": {"this_property": ["Our DFT code, r²SCAN single point with density of states, 2 runs (28 atoms, 11×11×11 k-mesh for the density of states, spin-polarised): 26 s (6×6×6 k-mesh) and 34 s (9×9×9 k-mesh) on 16 vCPUs (AMD EPYC)."]}}